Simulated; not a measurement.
{"formula": "CaVF7", "space_group": "P2_1/m", "property": "Seebeck coefficient against doping and temperature", "of": {"carriers": "electrons"}, "method": {"name": "Boltzmann equation at a constant relaxation time, on r²SCAN's bands with spin–orbit coupling", "program": "The DFT code and BoltzTraP2 26.3.1", "known_error": "In our only tests with gaps over 1 eV in r²SCAN, on three oxides and TiCoSb, whose gaps reach 2.2 eV, it fell short of all 14 measured coefficients, typically by a third."}, "notes": ["BoltzTraP2 interpolated the bands from 57 k-points that symmetry leaves distinct, and misses further points near the edges by about 2 meV.", "Each mass is that of one parabolic band with as many electrons and the same conductivity or Seebeck coefficient.", "The values without an axis are for grains of all orientations side by side. In so low a symmetry the axes are the conductivity's principal ones, which are found anew at each doping and temperature.", "While one sign of carrier conducts, the coefficient depends on how the relaxation time changes with energy, and not on its length. The second set of values has scattering in proportion to the density of states, which in doped crystals missed measurements by more, nearly always falling short, and sometimes had the wrong sign.", "Doping only moves the Fermi level in the static crystal's bands, which is crude at 10²¹ per cm³. Phonon drag and polarons are left out, and whether the crystal can be so doped or so heated isn't calculated.", "The remaining notes are on the crystal's structure and ground state.", "The gap of a halide in r²SCAN is typically 25 to 35% too narrow, by our tests."], "caution": "Some of these results are doubtful; see the notes after them.", "structure": {"cell": {"a": 4.928, "b": 6.145, "c": 7.594, "beta": 109.79}, "sites": [["Ca", "2e", 0.0644, 0.25, 0.3538], ["V", "2e", 0.5268, 0.25, 0.7898], ["F", "2e", 0.2932, 0.25, 0.9162], ["F", "2e", 0.5579, 0.25, 0.5497], ["F", "2e", 0.7847, 0.25, 0.0336], ["F", "4f", 0.214, 0.0518, 0.6427], ["F", "4f", 0.2824, 0.5004, 0.2018]], "relaxed_in": "r²SCAN", "starting_structure": "a guess, made by putting other elements into a known structure and scaling its cell"}, "values": {"net_doping_per_cm3": [1e+18, 1e+19, 1e+20, 1e+21], "seebeck_coefficient_microvolt_per_K": {"300 K": [-796, -598, -400, -210], "600 K": [-856, -657, -459, -260], "900 K": [-876, -678, -479, -279]}, "seebeck_coefficient_with_scattering_by_density_of_states_microvolt_per_K": {"300 K": [-704, -505, -309, -125], "600 K": [-805, -606, -408, -212], "900 K": [-844, -645, -447, -248]}, "seebeck_coefficient_by_axis_microvolt_per_K": {"best conducting": {"300 K": [-780, -582, -384, -220], "600 K": [-860, -661, -463, -264], "900 K": [-878, -680, -481, -281]}, "second": {"300 K": [-806, -608, -410, -192], "600 K": [-847, -649, -450, -252], "900 K": [-872, -673, -475, -276]}, "third": {"300 K": [-808, -610, -412, -223], "600 K": [-862, -664, -465, -266], "900 K": [-878, -680, -482, -281]}}, "conductivity_over_relaxation_time_1e18_per_ohm_m_s": {"300 K": [0.0018, 0.018, 0.17, 1.6], "600 K": [0.00089, 0.0089, 0.089, 0.84], "900 K": [0.00058, 0.0058, 0.058, 0.56]}, "conductivity_over_relaxation_time_by_axis_1e18_per_ohm_m_s": {"best conducting": {"300 K": [0.0021, 0.021, 0.21, 1.9], "600 K": [0.0011, 0.011, 0.11, 1.0], "900 K": [0.00072, 0.0072, 0.072, 0.69]}, "second": {"300 K": [0.0021, 0.021, 0.2, 1.8], "600 K": [0.00096, 0.0096, 0.096, 0.89], "900 K": [0.00061, 0.0061, 0.061, 0.58]}, "third": {"300 K": [0.0011, 0.011, 0.11, 1.0], "600 K": [0.00062, 0.0062, 0.062, 0.59], "900 K": [0.00041, 0.0041, 0.041, 0.39]}}, "fermi_level_above_the_conduction_band_bottom_eV": {"300 K": [-0.18, -0.12, -0.06, 0.0], "600 K": [-0.43, -0.31, -0.19, -0.07], "900 K": [-0.69, -0.51, -0.33, -0.15]}, "conductivity_mass_in_electron_masses": {"300 K": [16, 16, 16, 18], "600 K": [32, 32, 32, 34], "900 K": [48, 48, 49, 51]}, "seebeck_mass_in_electron_masses": {"300 K": [10, 10, 10, 10], "600 K": [8.3, 8.3, 8.2, 8.0], "900 K": [6.4, 6.4, 6.4, 6.2]}, "highest_power_factor_over_relaxation_time_1e10_W_per_m_K2_s": {"300 K": 6.9, "600 K": 5.7, "900 K": 4.3}, "doping_at_that_power_factor_per_cm3": {"300 K": 1e+21, "600 K": 1e+21, "900 K": 1e+21}, "seebeck_coefficient_at_that_power_factor_microvolt_per_K": {"300 K": -210, "600 K": -260, "900 K": -279}, "gap_of_these_bands_eV": 2.85}, "ground_state": {"method": "r²SCAN", "program": "dft", "energy_above_hull_meV_per_atom": 83, "magnetic_order": "none"}, "notes_on_the_results": {"notes": ["The electrons are so heavy that they may hop rather than move in bands, which the calculation assumes.", "The bands have a gap of 2.85 eV, against a gap of 2.85 eV without spin–orbit coupling.", "Within 0.3 eV of their bottom, the conduction bands have minima at Γ (one valley), at the zone-boundary point k = (0.5, 0.5, −0.5) (one valley, 0.04 eV higher), at the zone-boundary point k = (0, 0, 0.5) (one valley, 0.08 eV higher), at a point near k = (0.2, 0.27, 0.37) (2 valleys, 0.14 eV higher) and further off at other points. Here k is in the reciprocal axes of the conventional cell. Valleys with a barrier of under 15 meV between them count as one.", "The highest power factor is sought among the dopings of 10¹⁷ to 10²¹ per cm³ that give the coefficient the carriers' own sign, and leave the Fermi level within 0.5 eV of the gap. At 300, 600 and 900 K it is still rising at one of those limits.", "The remaining notes are on the crystal's structure and ground state.", "The crystal's relaxation moved far from the starting structure."]}, "run_times": {"this_property": ["r²SCAN+SOC single point with band energies, 2 runs (18 atoms, 54 k-points): 26 s (bands at 28 k-points) and 28 s (bands at 57 k-points) on 16 vCPUs (Intel Xeon).", "BoltzTraP2, band interpolation and Boltzmann transport (18 atoms, 18 bands, 57 irreducible k-points): 6 s on 4 vCPUs (Intel Xeon).", "BoltzTraP2, band interpolation and search for valleys (18 atoms, 18 bands, 57 irreducible k-points): 2 s on 4 vCPUs (Intel Xeon).", "Together these used 15 vCPU-minutes."]}}